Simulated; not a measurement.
{"formula": "RuSbTe", "space_group": "P2_1", "property": "surface energy and band edges", "of": {"face": "(0 0 1)", "terminations": ["Sb, with Te at 0.35 Å beneath it as cut", "Te, with Sb at 0.29 Å beneath it as cut"]}, "method": {"name": "r²SCAN on a slab, with HSE06 for the band edges that are marked so", "program": "dft", "known_error": "In our tests on ten faces, ionisation energies were on average 0.4 eV off in HSE06 and 0.8 in r²SCAN, and up to 1.1 and 1.7 too low (MgO), and seven faces' affinities 0.3 and 0.4 eV off on average, and up to 0.9 and 1.2; the surface energy is untested."}, "notes": ["The band edges given are the crystal's own.", "The surface stress is rough: in our test on one face of a metal, it went from 0.8 to 1.9 N/m with the mesh and the thickness.", "The slab's two sides differ, so its energy and stress are their means, and any pair of numbers is in the order of the terminations.", "The slab is bare and stoichiometric. A learned potential (PET-OMat) chose its cut and starting positions, from which r²SCAN relaxed it, with its middle held. A reconstruction may have been missed.", "The values leave out spin–orbit coupling."], "caution": "Some of these results are doubtful; see the notes after them.", "structure": {"cell": {"a": 6.656, "b": 6.569, "c": 6.74, "beta": 114.35}, "sites": [["Ru", "2a", 0.223, 0, 0.4596], ["Ru", "2a", 0.2279, 0.5, 0.9573], ["Sb", "2a", 0.1496, 0.8532, 0.0784], ["Sb", "2a", 0.3554, 0.3592, 0.3706], ["Te", "2a", 0.1552, 0.6339, 0.5729], ["Te", "2a", 0.352, 0.1285, 0.8739]], "relaxed_in": "r²SCAN", "starting_structure": "a calculated one from the Alexandria database", "slab": {"atoms": 36, "thickness_A": 18.4, "surface_cell": {"a": 6.57, "b": 6.66, "gamma": 90.0}}}, "values": {"mean_surface_energy_J_per_m2": 0.98, "ionisation_energy_eV": [5.03, 4.77], "electron_affinity_eV": [4.09, 3.83], "ionisation_energy_hse06_eV": [5.36, 4.92], "electron_affinity_hse06_eV": [3.94, 3.5], "work_function_eV": [4.82, 4.56], "mean_tensile_surface_stress_averaged_over_directions_N_per_m": -0.4, "outer_atoms_move_out_from_slab_middle_A": [{"Sb": -0.36}, {"Te": -0.1}]}, "ground_state": {"method": "r²SCAN", "program": "dft", "energy_above_hull_meV_per_atom": 11, "magnetic_order": "none"}, "notes_on_the_results": {"notes": ["The slab has no gap, because its faces have states of their own or charge passes between them. Moments or a larger reconstruction could open a gap and lower the energy.", "The band edges in HSE06 rest on its gap for the crystal, of 1.42 eV. In our tests on eight semiconductors of Ru or Ir, HSE06's gaps were 0.3 eV wider than measured on average, and r²SCAN's were the nearer in six.", "HSE06 was run on a mesh that is coarse for a slab with no gap, so its band edges are less sure.", "The surface stress isn't converged with thickness: a thinner slab gives 0.0 N/m.", "The cut breaks 4.6 Ru–Sb (2.59 to 2.72 Å), 4.6 Ru–Te (2.59 to 2.70 Å) and 2.3 Ru–Ru (3.15 Å) bonds per nm², besides 6.9 Sb–Te (3.50 to 3.71 Å) contacts, for the two new faces together.", "The remaining notes are on the crystal's structure and ground state.", "The crystal lies 11 meV per atom above another structure of this formula, one from our own calculations in space group P2_1/c.", "Without spin–orbit coupling, a narrow gap in r²SCAN of a compound of Sb, Te, Hg or Tl can be too wide as well as too narrow."]}, "run_times": {"this_property": ["The learned potential PET-OMat, first guess at the structure, which DFT may not use (12 atoms): 8 s on 4 vCPUs (AMD EPYC).", "The learned potential PET-OMat, screening and relaxations of candidate slabs, 3 runs (at most 128 atoms): from 61 s (1 face) to 4.7 min (14 faces) on 16 vCPUs (AMD EPYC), summing to 6.8 min.", "r²SCAN relaxation in a fixed cell, 9 runs (cell with vacuum): from 37 s (24 atoms, 36 k-points, 4 steps) to 3.7 min (36 atoms, 36 k-points, 7 steps) on 16 vCPUs, summing to 13 min.", "r²SCAN single point, 15 runs: from 25 s (24 atoms, 12 k-points, cell with vacuum) to 3.0 min (36 atoms, 81 k-points, cell with vacuum) on 16 vCPUs, summing to 21 min.", "r²SCAN single point, 3 runs: from 56 s (12 atoms, 150 k-points) to 62 s (24 atoms, 12 k-points, cell with vacuum) on 4 vCPUs (Intel Xeon), summing to 3.0 min.", "r²SCAN single point with band energies (36 atoms, 81 k-points, bands at 16 k-points, cell with vacuum): 2.6 min on 16 vCPUs (Intel Xeon).", "r²SCAN single point with band energies, 2 runs (12 atoms, bands at 1 k-point): 21 s (56 k-points) and 24 s (72 k-points) on 4 vCPUs (Intel Xeon).", "HSE06 single point with band energies (12 atoms, 56 k-points, bands at 9 k-points): 2.1 min on 16 vCPUs (Intel Xeon).", "HSE06 single point, 4 runs: from 33 s (12 atoms, 56 k-points) to 4.1 min (24 atoms, 16 k-points, cell with vacuum) on 16 vCPUs, summing to 8.9 min.", "Together these used 15 vCPU-hours.", "These runs were for 3 cuts of its faces together."]}}